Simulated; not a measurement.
{"formula": "Tb2O3", "space_group": "Ia-3", "property": "phonon spectrum", "method": {"name": "harmonic phonons by finite displacements in r²SCAN", "program": "Our DFT code for the forces and phonopy 4.13 for the interpolation, with our own scripts for the force constants and sums", "known_error": "In our tests of r²SCAN on insulators without moments, the highest optical frequency at Γ, without any longitudinal shift, was typically 1.3% from the measured one (91 crystals) and the entropy at 298 K 1.2% (62), with nine in ten within about 6 and 4%, but one soft polar mode was 30% too low."}, "notes": ["The force constants are from frozen waves at 3 distinct wavevectors, on a superlattice that is at least 18 Å across.", "The LO–TO splitting is from Born charges and ε∞ found by perturbation theory in our DFT code with r²SCAN.", "The optical frequencies at Γ are without the shift of the longitudinal modes.", "The sums over the modes are given whether or not the crystal survives to each temperature, and leave out anharmonicity and thermal expansion.", "The sums also lack the part of the 4f electrons that are held in the core.", "An instability between the calculated wavevectors could be missed, as could a weak one to a uniform strain.", "The Debye temperature is that of a Debye spectrum with the same mean frequency, and can lie far from the usual one, which rests on the sound waves.", "The dispersion's lines are in the reciprocal axes of the conventional cell, and run from Γ up to the wave that doubles the primitive cell. A point with * is interpolated, which is least sure for the lowest branches, and can make a real mode imaginary. At ζ = 0 the longitudinal modes have their shift for that direction. Only the lowest and the highest modes are listed, and … stands for the rest.", "Our tests of these vibrations against measurement had no crystal with a partly filled 4f shell in the core.", "The remaining notes are on the crystal's structure and ground state.", "Tb is calculated as trivalent, with its 4f electrons held in the core, so their moment and levels are left out. Its PAW file is pslibrary's, regenerated with an added f projector that was set by agreement with VASP.", "Tb's filled 4f level can really lie above the anions' bands, and narrow the gap greatly.", "The gap in r²SCAN is usually too narrow, unless a real 4f level lies inside it."], "caution": "The crystal's structure or ground state is in some doubt; see the notes after the results.", "structure": {"cell": {"a": 10.676}, "sites": [["Tb", "8a", 0, 0, 0], ["Tb", "24d", 0.2822, 0, 0.25], ["O", "48e", 0.0989, 0.141, 0.6294]], "relaxed_in": "r²SCAN", "starting_structure": "a calculated one from the Materials Project"}, "values": {"has_imaginary_modes": false, "highest_frequency_cm-1": 601, "optical_frequencies_at_gamma_cm-1": [82, 89, 89, 89, 97, 97, 98, 98, 98, 102, 102, 102, 116, 116, 116, 120, 127, 127, 127, 134, 134, 134, 138, 138, 138, 147, 147, 147, 149, 149, 176, 179, 179, 179, 183, 183, 184, 184, 184, 185, 185, 185, 224, 224, 224, 277, 277, 277, 300, 307, 307, 307, 312, 312, 312, 317, 317, 317, 322, 322, 322, 328, 328, 345, 345, 345, 345, 345, 349, 349, 349, 356, 356, 356, 362, 380, 380, 380, 385, 385, 387, 387, 393, 393, 393, 402, 402, 402, 417, 431, 431, 431, 438, 451, 451, 451, 465, 465, 465, 477, 477, 477, 504, 528, 528, 528, 553, 553, 553, 565, 572, 572, 581, 581, 589, 589, 589], "highest_longitudinal_frequency_at_gamma_cm-1": 601, "frequencies_at_zone_boundary_cm-1": {"N": [54, 54, 67, 67, 80, 80, 92, 92, 93, 93, 99, 99, 105, 105, 107, 107, 118, 118, 120, 120, 122, 122, 125, 125, 130, 130, 133, 133, 143, 143, 148, 148, 162, 162, 172, 172, 177, 177, 192, 192, 196, 196, 204, 204, 205, 205, 210, 210, 279, 279, 290, 290, 297, 297, 299, 299, 304, 304, 316, 316, 319, 319, 324, 324, 332, 332, 342, 342, 345, 345, 353, 353, 358, 358, 372, 372, 374, 374, 375, 375, 386, 386, 387, 387, 393, 393, 401, 401, 405, 405, 406, 406, 433, 433, 450, 450, 458, 458, 462, 462, 472, 472, 473, 473, 517, 517, 530, 530, 547, 547, 560, 560, 569, 569, 574, 574, 590, 590, 598, 598], "H": [76, 76, 76, 76, 76, 84, 84, 84, 86, 92, 94, 94, 95, 95, 95, 107, 107, 107, 107, 107, 130, 130, 130, 136, 141, 141, 141, 149, 149, 149, 153, 153, 153, 160, 174, 174, 174, 179, 179, 179, 192, 192, 196, 196, 207, 213, 213, 213, 268, 274, 274, 283, 283, 283, 296, 296, 296, 311, 311, 311, 317, 317, 328, 328, 328, 334, 334, 340, 340, 340, 364, 365, 365, 365, 369, 369, 371, 371, 371, 381, 392, 392, 392, 395, 395, 395, 402, 402, 402, 412, 412, 412, 417, 424, 451, 451, 460, 460, 460, 469, 469, 469, 475, 475, 514, 514, 514, 555, 557, 557, 557, 563, 563, 563, 574, 574, 574, 601, 601, 601]}, "dispersion_cm-1": {"(ζ, 0, 0)": {"ζ = 0": [0, 0, 0, 82, 89, 89, 89, 97, 97, 98, 98, 98, 102, 102, 102, 116, 116, 116, 120, 127, 127, 127, 134, 134, 134, 138, 138, 138, 147, 147, "…", 565, 572, 572, 581, 581, 589, 589, 589, 601], "ζ = 1/2*": [45, 46, 79, 81, 82, 87, 87, 87, 93, 94, 96, 97, 98, 102, 105, 107, "…", 580, 583, 594, 598, 601], "ζ = 1": [76, 76, 76, 76, 76, 84, 84, 84, 86, 92, 94, 94, 95, 95, 95, 107, 107, 107, 107, 107, 130, 130, 130, 136, 141, 141, 141, 149, 149, 149, 153, 153, 153, 160, "…", 555, 557, 557, 557, 563, 563, 563, 574, 574, 574, 601, 601, 601]}, "(ζ, ζ, 0)": {"ζ = 0": [0, 0, 0, 82, 89, 89, 89, 97, 97, 98, 98, 98, 102, 102, 102, 116, 116, 116, 120, 127, 127, 127, 134, 134, 134, 138, 138, 138, 147, 147, "…", 565, 572, 572, 581, 581, 589, 589, 589, 601], "ζ = 1/4*": [29, 33, 58, 75, 83, 84, 89, 93, 95, 96, 100, 102, 105, 107, 107, "…", 578, 589, 591, 594, 600], "ζ = 1/2": [54, 54, 67, 67, 80, 80, 92, 92, 93, 93, 99, 99, 105, 105, 107, 107, 118, 118, 119, 119, 122, 122, 125, 125, 130, 130, 133, 133, 143, 143, "…", 560, 560, 569, 569, 574, 574, 590, 590, 598, 598]}, "(ζ, ζ, ζ)": {"ζ = 0": [0, 0, 0, 82, 89, 89, 89, 97, 97, 98, 98, 98, 102, 102, 102, 116, 116, 116, 120, 127, 127, 127, 134, 134, 134, 138, 138, 138, 147, 147, "…", 565, 572, 572, 581, 581, 589, 589, 589, 601], "ζ = 1/2*": [64, 64, 64, 64, 66, 66, 66, 66, 104, 104, 104, 104, 114, 114, 114, 114, 117, 117, 117, 117, 127, 127, 127, 127, 139, 139, 139, 139, 146, 146, 146, 146, 149, 149, 149, 149, 190, 190, 190, 190, 199, 199, 199, 199, 208, 208, 208, 208, 292, 292, 292, 292, 294, 294, 294, 294, 316, 316, 316, 316, "…", 472, 472, 472, 472, 523, 523, 523, 523, 553, 553, 553, 553, 572, 572, 572, 572, 593, 593, 593, 593], "ζ = 1": [76, 76, 76, 76, 76, 84, 84, 84, 86, 92, 94, 94, 95, 95, 95, 107, 107, 107, 107, 107, 130, 130, 130, 136, 141, 141, 141, 149, 149, 149, 153, 153, 153, 160, "…", 555, 557, 557, 557, 563, 563, 563, 574, 574, 574, 601, 601, 601]}}, "density_of_states": {"bin_width_cm-1": 40, "percent_of_modes": [0, 4, 12, 12, 8, 4, 1, 10, 10, 12, 6, 8, 1, 5, 7, 0]}, "mean_frequency_cm-1": 302, "mean_frequency_by_element_cm-1": {"Tb": 148, "O": 406}, "debye_temperature_of_the_mean_frequency_K": 580, "widest_gap_cm-1": 44, "branch_groups": [{"branches": 48, "range_cm-1": [0, 224], "kinetic_energy_percent": {"Tb": 95}}, {"branches": 56, "range_cm-1": [268, 477], "kinetic_energy_percent": {"O": 97}}, {"branches": 16, "range_cm-1": [504, 601], "kinetic_energy_percent": {"O": 97}}], "zero_point_energy_meV_per_atom": 56.2, "vibrational_free_energy_meV_per_atom": {"50 K": 56, "100 K": 54, "200 K": 43, "298 K": 24, "600 K": -73, "1000 K": -258}, "vibrational_entropy_J_per_K_mol_atoms": {"50 K": 1.7, "100 K": 5.9, "200 K": 14.9, "298 K": 22.4, "600 K": 38.0, "1000 K": 50.3}, "isochoric_heat_capacity_J_per_K_mol_atoms": {"50 K": 3.7, "100 K": 9.1, "200 K": 16.8, "298 K": 20.4, "600 K": 23.6, "1000 K": 24.5}, "isochoric_specific_heat_at_298_K_J_per_g_K": 0.279, "mean_on_site_force_constant_N_per_m": {"Tb": 251, "O": 166}, "rms_displacement_along_one_axis_at_298_K_Å": {"Tb": 0.062, "O": 0.075}, "rms_displacement_along_one_axis_at_0_K_Å": {"Tb": 0.029, "O": 0.054}}, "measured": ["The measured highest Raman-active phonon that isn't an LO mode is 576 cm⁻¹, at room temperature, by Raman scattering, on fragments of single crystals (Ibáñez et al., arXiv:2005.12956, 2020).", "A measured frequency includes anharmonicity, which a harmonic one leaves out, and a mode that the measurement doesn't see can lie higher.", "Measured: heat capacity 115.9 J/(mol K), or 23.18 J/(K·mol of atoms) (298 K).", "Measured: heat capacity 115.9 J/(mol K) (298 K).", "Measured: heat capacity 23.18 J/(K·mol of atoms) (298 K).", "Measured: highest zone-centre phonon 576.4 cm⁻¹ (C-type cubic bixbyite, Raman scattering)."], "ground_state": {"method": "r²SCAN", "program": "our DFT code", "energy_above_hull_meV_per_atom": 0, "magnetic_order_without_4f_moments": "none"}, "notes_on_the_results": {"notes": ["The zone's boundary is listed only where a wave doubles the cell. The softest mode there has 90% of its kinetic energy on Tb and 10% on O, and moves the atoms mostly across the wavevector. Tb moves furthest.", "The remaining notes are on the crystal's structure and ground state.", "Only estimates put some other structures of this formula higher, so one may still be lower. They rest partly on a stored DFT result in VASP's r²SCAN+rVV10, shifted by a fit to the scale of our DFT code's r²SCAN, and partly on a structure that a learned potential relaxed, and DFT didn't."]}, "run_times": {"this_property": ["Our DFT code, r²SCAN single point (40 atoms, 32 k-points): 34 s on 4 vCPUs (AMD EPYC).", "Our DFT code, r²SCAN single point, 48 runs: from 21 s (40 atoms, 32 k-points) to 73 s (80 atoms, 16 k-points) on 16 vCPUs, summing to 34 min.", "Our DFT code, r²SCAN DFPT permittivity and Born charges with their ground state (40 atoms, 3×3×3 k-mesh): 94 s on 16 vCPUs (AMD EPYC).", "phonopy, phonon spectrum and thermal properties from given force constants (40 atoms): 5 s on 4 vCPUs (AMD EPYC).", "phonopy, phonon density of states from given force constants (40 atoms): 3 s on 4 vCPUs (AMD EPYC).", "phonopy, phonon dispersion from given force constants (40 atoms): 2 s on 4 vCPUs (AMD EPYC).", "Together these used 9.5 vCPU-hours."]}}